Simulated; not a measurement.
{"formula": "Li3BN2", "space_group": "P4_2/mnm", "property": "Seebeck coefficient against doping and temperature", "of": {"carriers": "holes"}, "method": {"name": "Boltzmann equation at a constant relaxation time, on HSE06's bands with spin–orbit coupling, as our own script fitted them to its levels and r²SCAN's", "program": "The DFT code and BoltzTraP2 26.3.1", "known_error": "In our only tests with gaps over 1 eV in r²SCAN, on three oxides and TiCoSb, whose gaps reach 2.2 eV, it fell short of all 14 measured coefficients, typically by a third."}, "notes": ["BoltzTraP2 interpolated the bands from 207 k-points that symmetry leaves distinct, and misses further points near the edges by about 1 meV.", "Each mass is that of one parabolic band with as many holes and the same conductivity or Seebeck coefficient.", "While one sign of carrier conducts, the coefficient depends on how the relaxation time changes with energy, and not on its length. The second set of values has scattering in proportion to the density of states, which in doped crystals missed measurements by more, nearly always falling short, and sometimes had the wrong sign.", "Doping only moves the Fermi level in the static crystal's bands, which is crude at 10²¹ per cm³. Phonon drag and polarons are left out, and whether the crystal can be so doped or so heated isn't calculated.", "The remaining notes are on the crystal's structure and ground state.", "The gap in r²SCAN is typically 20 to 30% too narrow, by our tests."], "caution": "Some of these results are doubtful; see the notes after them.", "values": {"net_doping_per_cm3": [1e+18, 1e+19, 1e+20, 1e+21], "seebeck_coefficient_microvolt_per_K": {"300 K": [681, 483, 285, 96], "600 K": [742, 544, 346, 150], "900 K": [781, 583, 385, 190]}, "seebeck_coefficient_with_scattering_by_density_of_states_microvolt_per_K": {"300 K": [665, 467, 272, 90], "600 K": [728, 530, 332, 135], "900 K": [757, 559, 360, 160]}, "seebeck_coefficient_by_axis_microvolt_per_K": {"a": {"300 K": [681, 483, 285, 96], "600 K": [742, 544, 346, 150], "900 K": [780, 582, 383, 188]}, "c": {"300 K": [614, 416, 221, 85], "600 K": [832, 637, 449, 336], "900 K": [1017, 820, 623, 432]}}, "conductivity_over_relaxation_time_1e18_per_ohm_m_s": {"300 K": [0.02, 0.2, 2.0, 20], "600 K": [0.019, 0.19, 1.9, 19], "900 K": [0.018, 0.18, 1.8, 17]}, "conductivity_over_relaxation_time_by_axis_1e18_per_ohm_m_s": {"a": {"300 K": [0.03, 0.3, 3.0, 29], "600 K": [0.029, 0.29, 2.9, 28], "900 K": [0.026, 0.26, 2.6, 25]}, "c": {"300 K": [0.00017, 0.0017, 0.015, 0.084], "600 K": [0.00014, 0.0014, 0.014, 0.15], "900 K": [0.00031, 0.0031, 0.031, 0.39]}}, "fermi_level_below_the_valence_band_top_eV": {"300 K": [-0.15, -0.09, -0.02, 0.07], "600 K": [-0.34, -0.22, -0.1, 0.05], "900 K": [-0.55, -0.37, -0.19, 0.02]}, "conductivity_mass_in_electron_masses": {"300 K": [1.4, 1.4, 1.4, 1.4], "600 K": [1.5, 1.5, 1.5, 1.5], "900 K": [1.6, 1.6, 1.6, 1.7]}, "seebeck_mass_in_electron_masses": {"300 K": [4.3, 4.3, 4.2, 3.4], "600 K": [3.4, 3.4, 3.4, 3.1], "900 K": [3.1, 3.1, 3.1, 2.9]}, "highest_power_factor_over_relaxation_time_1e10_W_per_m_K2_s": {"300 K": 23, "600 K": 42, "900 K": 60}, "doping_at_that_power_factor_per_cm3": {"300 K": 4e+20, "600 K": 8e+20, "900 K": 1e+21}, "seebeck_coefficient_at_that_power_factor_microvolt_per_K": {"300 K": 168, "600 K": 172, "900 K": 190}, "gap_of_these_bands_eV": 4.67}, "structure": {"cell": {"a": 4.631, "c": 5.183}, "sites": [["Li", "2a", 0, 0, 0], ["Li", "4d", 0, 0.5, 0.25], ["B", "2b", 0, 0, 0.5], ["N", "4f", 0.2956, 0.2956, 0]], "relaxed_in": "r²SCAN", "starting_structure": "a measured one from the Crystallography Open Database"}, "ground_state": {"method": "r²SCAN", "program": "dft", "energy_above_hull_meV_per_atom": 0, "magnetic_order": "none"}, "notes_on_the_results": {"notes": ["The bands are r²SCAN's, corrected by a fit to HSE06's own levels at 60 k-points. Near the edges the fit misses a point that is left out of it by about 2 meV, on average.", "The bands have a gap of 4.67 eV, against a gap of 4.02 eV in r²SCAN with spin–orbit coupling.", "Within 0.3 eV of their top, the valence bands have maxima at A (one valley, shared by 2 bands). Valleys with a barrier of under 15 meV between them count as one.", "The values without an axis are for grains of all orientations side by side. It can conduct under 5% as well along c as it does at best, so the coefficient there is of little use.", "The highest power factor is sought among the dopings of 10¹⁷ to 10²¹ per cm³ that give the coefficient the carriers' own sign, and leave the Fermi level within 0.5 eV of the gap. At 900 K it is still rising at one of those limits."]}, "run_times": {"this_property": ["r²SCAN+SOC single point with band energies, 5 runs (12 atoms, 5×5×5 k-mesh): from 5 s (bands at 15 k-points) to 10 s (bands at 123 k-points) on 16 vCPUs (Intel Xeon), summing to 37 s.", "Gaussian-process model of a hybrid's correction to the bands, 3 runs: 1 to 2 s each on 4 vCPUs (AMD EPYC), summing to 4 s.", "HSE06+SOC single point with band energies, 2 runs (12 atoms, 54 k-points, light settings): 54 s (bands at 20 k-points) and 64 s (bands at 28 k-points) on 16 vCPUs (Intel Xeon).", "BoltzTraP2, band interpolation and Boltzmann transport (12 atoms, 7 bands, 207 irreducible k-points): 5 s on 4 vCPUs (AMD EPYC).", "BoltzTraP2, band interpolation and search for valleys (12 atoms, 7 bands, 207 irreducible k-points): 3 s on 4 vCPUs (AMD EPYC).", "Together these used 42 vCPU-minutes."]}}